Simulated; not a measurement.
{"formula": "ThReBr", "space_group": "P-3m1", "property": "plasma frequency and Fermi velocity", "method": {"name": "r²SCAN+rVV10", "program": "The DFT code and BoltzTraP2 26.3.1", "known_error": "In our tests on 28 metals, its plasma frequencies missed the measured ones by 13% in the median and were mostly too high, most of all in the magnets Fe and FeSn, at 1.7 and 2.6 times the measured."}, "notes": ["BoltzTraP2 interpolated the bands from 853 irreducible k-points. The sums over the Fermi surface are at 300 K, without spin–orbit coupling. The plasma frequency is Drude's, unscreened. All electrons are taken to have one mean free path λ, which isn't calculated. Correlations that make electrons heavier are left out."], "caution": "Some of these results are doubtful; see the notes after them.", "values": {"plasma_frequency_eV": 2.22, "rms_fermi_velocity_1e5_m_per_s": 3.21, "resistivity_times_mean_free_path_1e-16_ohm_m2": 36.1, "lowest_plasma_frequency_eV": 0.12, "highest_plasma_frequency_eV": 2.72, "resistivity_times_mean_free_path_along_best_axis_1e-16_ohm_m2": 24.1, "resistivity_times_mean_free_path_along_worst_axis_1e-16_ohm_m2": null}, "structure": {"cell": {"a": 4.184, "c": 11.17}, "sites": [["Th", "2c", 0, 0, 0.1861], ["Re", "2d", "1/3", "2/3", 0.0271], ["Br", "2d", "1/3", "2/3", 0.6353]], "relaxed_in": "r²SCAN+rVV10", "starting_structure": "a calculated one from the Alexandria database"}, "ground_state": {"method": "r²SCAN+rVV10", "program": "dft", "energy_above_hull_meV_per_atom": 0, "magnetic_order": "none"}, "notes_on_the_results": {"notes": ["The plasma frequency is 2.72 eV in the ab plane and 0.12 along c, with a root mean square of 2.22. On their own k-mesh, these sums have 0.52 states per eV and atom at the Fermi level.", "The resistivity times λ is 24.1 × 10⁻¹⁶ Ω m² in the ab plane and 9000 along c, with a harmonic mean of 36.1. A product of over 999 isn't given as a value, since it is only rough, and the k-mesh's noise can make it far too low.", "A plasma frequency under 0.2 eV may be mostly the k-mesh's noise.", "The remaining notes are on the crystal's structure and ground state.", "The crystal's relaxation began in space group C2/m with 6 atoms in the primitive cell, and ended within 0.03 Å of the higher symmetry of space group P-3m1."]}, "run_times": {"this_property": ["r²SCAN+rVV10 single point with band energies, 5 runs (6 atoms, 288 k-points): from 12 s (bands at 138 k-points) to 21 s (bands at 853 k-points) on 16 vCPUs (Intel Xeon), summing to 80 s.", "BoltzTraP2, band interpolation and Boltzmann transport, 3 runs (6 atoms, 4 bands): from 5 s (138 irreducible k-points) to 6 s (853 irreducible k-points) on 4 vCPUs (AMD EPYC), summing to 16 s.", "Together these used 22 vCPU-minutes."]}}